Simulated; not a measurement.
{"formula": "LaFeCo3B", "space_group": "P6/mmm", "property": "optical response and colour of a metal", "method": {"name": "r²SCAN", "program": "dft", "known_error": "In our tests on 21 metals, its reflectance near 633 nm missed the measured one by 4 percentage points in the median, but by 19 to 28 in copper, TiN and AuAl₂, and in an earlier test by 38 in VN."}, "notes": ["The spectrum is that of independent particles, without local fields or spin–orbit coupling. The free electrons' damping isn't calculated, but taken as 0.1 eV. The transitions between bands are smeared by 0.1 eV, and their lifetimes, which would smooth peaks and dips, are left out.", "A reflectance is a flat surface's at normal incidence, and the colour is that of its mirror reflection in daylight. They and ε are means over polarisations. The film is free-standing and has that mean ε, and the sunlight is AM1.5G. The sphere is far smaller than the wavelength, and a value for a range is a mean over photon energy.", "These are the figures of the magnetic order that is given, and can change much with that order. The plasma energy and colour can be far off if the moments are false. r²SCAN misplaces the f levels of La, so the transitions from or to them are unreliable.", "The lowest plasmon is taken as the first energy at which ε₁ rises through zero with an ε₂ under 2, or under 5 if that zero is sharp. The strongest peak of energy loss can lie far higher. Over 8 eV ε₁ often grazes zero, so the plasmon can be many eV wide, and another zero could have counted. Its energy hasn't been tested against measurement.", "The remaining notes are on the crystal's structure and ground state.", "r²SCAN puts the magnetic metals Cr, Fe and Co too low in energy beside many of their compounds, so one that has been made can seem unstable, most of all where that element is among its competing phases.", "r²SCAN can give a metal moments that are too large, or that the real one lacks, and can choose the wrong order."], "caution": "The crystal's structure or ground state is in some doubt; see the notes after the results.", "values": {"unscreened_plasma_energy_of_free_electrons_eV": 3.14, "least_unscreened_plasma_energy_over_polarisations_eV": 2.39, "polarisation_of_plasmon_and_onset": "along c", "lowest_plasmon_eV": 11.83, "interband_onset_eV": null, "reflectance_percent": {"450 nm": 55, "550 nm": 57, "633 nm": 54, "650 nm": 54}, "permittivity_at_633_nm": {"ε1": 4.5, "ε2": 25}, "interband_ε2": {"0.5 eV": 70, "0.75 eV": 38, "1 eV": 32, "1.25 eV": 29, "1.5 eV": 26, "2 eV": 25, "3 eV": 17, "5 eV": 8.4}, "colour_CIELAB": {"L*": 80, "a*": -2, "b*": 1, "C*": 3}, "sunlight_absorbed_by_an_opaque_piece_percent": 42, "daylight_through_a_10_nm_film_percent": 18, "width_of_hyperbolic_range_eV": 0.0, "absorption_of_a_small_sphere_in_water_um2_per_um3": {"400 to 700 nm": 12, "700 to 1350 nm": 4.8}, "mean_interband_ε2_from_800_to_2500_nm": 36}, "structure": {"cell": {"a": 5.177, "c": 6.761}, "sites": [["La", "1a", 0, 0, 0], ["La", "1b", 0, 0, 0.5], ["Fe", "2c", "1/3", "2/3", 0], ["Co", "6i", 0.5, 0, 0.2904], ["B", "2d", "1/3", "2/3", 0.5]], "relaxed_in": "r²SCAN", "starting_structure": "a guess, made by putting other elements into another crystal's structure, and relaxing or resizing it with learned potentials"}, "ground_state": {"method": "r²SCAN", "program": "dft", "energy_above_hull_meV_per_atom": 138, "magnetic_order": "ferromagnetic", "kind_of_order_is_decided_in_this_method": false}, "notes_on_the_results": {"notes": ["The free electrons' plasma energy is 3.14 eV (2.4 across c and 4.3 along c). The plasmon is given for light polarised along c, where the crystal conducts best. That polarisation's ε₁ first rises through zero at 0.86 eV, but with an ε₂ of 29 that is too damped to count as a plasmon. The lowest zero that is sharp, or has little loss, is the plasmon at 11.83 eV.", "For light polarised along c, the ε₂ of the transitions between bands is already over 1 at 0.3 eV, the lowest energy that is looked at, so no onset is given. A clear window, in which it stays under 1 just above the plasmon, is looked for only where the plasmon lies under 5 eV.", "At 633 nm, depending on the polarisation, it reflects 53% across c and 58% along c, a contrast of 5 points.", "The absorption of a small sphere of it in water has no strong, clear peak between 0.5 and 5 eV, but rises to 59 μm² per μm³ by 5 eV. The sphere's plasmon needs ε₁ near −3.5 and a small ε₂.", "From 2.09 eV to 2.53 eV, ε₁ is negative for one polarisation and positive for another, and that is the widest of several such stretches. But to count as hyperbolic it has to be larger in size than ε₂ in both, and no such range is 0.05 eV wide. Within that stretch it comes nearest at 2.20 eV, where ε is 3.8 + 25i across c and −3.8 + 27i along c.", "The remaining notes are on the crystal's structure and ground state.", "The magnetic order is undecided, since the lowest states are too close to rank with confidence."]}, "run_times": {"this_property": ["r²SCAN single point with independent-particle optics (12 atoms, 800 k-points, 203 bands, k·p interpolation between the k-points, spin-polarised): 94 s on 16 vCPUs (AMD EPYC)."]}}